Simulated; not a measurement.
{"formula": "Sc2Ga3Sn3", "space_group": "Pmmm", "property": "Mössbauer parameters", "of": {"nucleus": "119Sn"}, "method": {"name": "r²SCAN", "program": "dft", "known_error": "In our tests its isomer shifts missed 27 measured ones by 0.12 mm/s on average, and its splittings were typically a quarter off, and too large for tin(II)."}, "notes": ["The parameters are for atoms at rest. Velocities are for the γ ray of 23.87 keV. The splitting has the sign of eQVzz, for the excited level's tabulated quadrupole moment Q of −132 mb (Stone, IAEA, INDC(NDS)-0833, 2021). A site's number counts its element's sites in the structure's order.", "The isomer shift is against CaSnO₃ or SnO₂, from the density at the nucleus by a straight line that is fitted to the measured shifts of 27 sites. How well it ranks similar crystals hasn't been tested.", "Spin–orbit coupling is left out, which can move the gradients at and beside Sn. In our tests it moved some heavy elements' by next to nothing, and Bi's in Bi₂Se₃ by over half.", "The remaining notes are on the crystal's structure and ground state.", "r²SCAN puts grey tin, the reference for Sn, about 0.1 eV per atom too far below white tin, the metal (against the real difference in Mehl et al., arXiv:2010.07168). So a metal's formation energy can be about 0.1 eV too high for each Sn atom, as our fit to measured intermetallics also finds, with a wide scatter. That changes its energy above the hull only where elemental Sn is a competing phase."], "structure": {"cell": {"a": 4.241, "b": 4.31, "c": 9.095}, "sites": [["Sc", "2q", 0, 0, 0.2381], ["Ga", "1b", 0.5, 0, 0], ["Ga", "2t", 0.5, 0.5, 0.2332], ["Sn", "1d", 0.5, 0, 0.5], ["Sn", "1e", 0, 0.5, 0], ["Sn", "1g", 0, 0.5, 0.5]], "relaxed_in": "r²SCAN", "starting_structure": "a calculated one from the Alexandria database"}, "values": {"sites": {"Sn1": {"isomer_shift_mm_per_s": 2.26, "quadrupole_splitting_mm_per_s": -0.98, "Vzz_1e21_V_per_m2": 11.4, "asymmetry": 0.48, "Vzz_axis": "along b"}, "Sn2": {"isomer_shift_mm_per_s": 2.06, "quadrupole_splitting_mm_per_s": -1.12, "Vzz_1e21_V_per_m2": 13.5, "asymmetry": 0.09, "Vzz_axis": "along a"}, "Sn3": {"isomer_shift_mm_per_s": 2.25, "quadrupole_splitting_mm_per_s": -0.9, "Vzz_1e21_V_per_m2": 10.3, "asymmetry": 0.57, "Vzz_axis": "along a"}}, "mean_isomer_shift_mm_per_s": 2.19}, "ground_state": {"method": "r²SCAN", "program": "dft", "energy_above_hull_meV_per_atom": 109, "magnetic_order": "none"}, "notes_on_the_results": {"notes": ["By Löwdin's projections, Sn1's valence shell holds 1.44 s and 2.64 p electrons, of which the p orbital along the axis of Vzz holds 0.77 electrons, and the two across it 0.94 each on average; Sn2's valence shell holds 1.30 s and 2.63 p electrons, of which the p orbital along the axis of Vzz holds 0.75 electrons, and the two across it 0.94 each on average; Sn3's valence shell holds 1.43 s and 2.64 p electrons, of which the p orbital along the axis of Vzz holds 0.77 electrons, and the two across it 0.94 each on average. These counts move charge from anions to cations, so they compare only between sites with like neighbours, and to about 0.03 electron. In our tests an imbalance of under 0.2 electron followed the gradient poorly. In a few test crystals an s electron was worth about +3.6 mm/s of shift, and a p electron −0.4."]}, "run_times": {"this_property": ["r²SCAN single point with electric field gradients, 2 runs (8 atoms): 17 s (1,100 k-points) and 18 s (2,352 k-points) on 16 vCPUs.", "r²SCAN single point (8 atoms, 512 k-points): 58 s on 4 vCPUs (Intel Xeon).", "Together these used 13 vCPU-minutes."]}}